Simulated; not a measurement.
{"formula": "Fe4O5", "space_group": "Cmcm", "property": "the elastic constants, and the bulk, shear and Young's moduli", "method": {"name": "small strains, starting from the crystal as relaxed in optB86b-vdW", "program": "VASP 6.6.1", "run_in": "optB86b-vdW", "as_run": ["VASP strained the relaxed crystal, in optB86b-vdW."], "in_general": "The cell is strained slightly along each independent direction, its atoms are relaxed, and the elastic constants are read from the stresses, in the ground state's own method and magnetic order. The moduli are Hill's means for a dense polycrystal at 0 K. They say how a perfect crystal gives at first, and nothing of when it yields or breaks. Our DFT code, VASP or ABINIT gives the forces and stresses, and our own scripts fit the constants to them. Outside our DFT code they also relax the atoms, and they correct VASP's stress for its cutoff.", "caveats": ["The ground state's runs didn't search the filling of the open d or f shell, so a state of lower energy, perhaps with a gap, may have been missed."]}, "notes": ["VASP strained the relaxed crystal, in optB86b-vdW."], "structure": {"cell": {"a": 2.804, "b": 9.879, "c": 12.582}, "sites": [["Fe", "4a", 0, 0, 0], ["Fe", "4c", 0, 0.5045, 0.25], ["Fe", "8f", 0, 0.2567, 0.6206], ["O", "4c", 0, 0.8467, 0.25], ["O", "8f", 0, 0.0905, 0.1433], ["O", "8f", 0, 0.359, 0.0421]], "relaxed_in": "optB86b-vdW", "starting_structure": "a measured one from the Crystallography Open Database"}, "values": {"bulk_modulus_in_GPa": null, "shear_modulus_in_GPa": null, "Young's_modulus_in_GPa": null}, "notes_on_the_results": {"notes": ["Stiffness: no result. A strained cell's calculation didn't finish."]}, "run_times": {"this_calculation": ["The learned potential PET-OMat, finite-difference Hessian to precondition DFT's relaxation, 5 runs (18 atoms): 8 to 16 s each on 4 vCPUs (AMD EPYC), summing to 71 s.", "VASP, optB86b-vdW relaxation in a fixed cell for the elastic constants, 4 runs (18 atoms, 1,296 k-points, spin-polarised): from 3.3 h (5 steps) to 6.2 h (6 steps) on 32 vCPUs (AMD EPYC), summing to 18 h.", "VASP, optB86b-vdW relaxation in a fixed cell for the elastic constants, unfinished (18 atoms, 1,296 k-points, spin-polarised): 10 h on 32 vCPUs (AMD EPYC).", "Together these used 912 vCPU-hours."]}}